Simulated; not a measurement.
{"title": "A matched pair for the selective deposition of Ru: Ru(EtCp)₂, with Hacac as the inhibitor, on W(110) and on SiOCH", "precursor": "Ru(EtCp)₂ [bis(ethylcyclopentadienyl)ruthenium]", "inhibitor": "Hacac [acetylacetone (enol)]", "co-reactant": "H₂ [hydrogen]", "series": ["Selective deposition: Ru(EtCp)₂ [bis(ethylcyclopentadienyl)ruthenium], after Hacac [acetylacetone (enol)], on two surfaces. The first is each member in turn, and the second is methylated amorphous SiO₂ (a model of SiOCH), with 2.8 Si–CH₃ and 1.4 OH per nm²", "Selective deposition: Ru(EtCp)₂ [bis(ethylcyclopentadienyl)ruthenium], after each inhibitor, on two surfaces. The first is bare W(110), and the second is methylated amorphous SiO₂ (a model of SiOCH), with 2.8 Si–CH₃ and 1.4 OH per nm²"], "method": "Plane-wave PAW DFT, on periodic slabs. Learned potentials quenched any glass and proposed the poses and paths, and r²SCAN+rVV10 refined the lowest, so it gives the structures, bond lengths and charges. The other functionals' energies are single points on those structures, with hybrids only where the slab has a gap. A lower pose or path may exist, and only a few sorts of first reaction were searched. On a layer those were up to three sorts at what is left of the surface, and one attack on the inhibitor.", "known_errors": "Such calculations failed our test of whether they predict a measured selectivity. A kinetic rule, which we fixed beforehand, turned their energies into a call of growth on one surface, on the other, or with no selectivity. It was right for 22 of 50 published cases (44%), where always saying “no selectivity” is right for 25. Of the 25 selective cases it got 6 and had 3 backwards, and it called 9 of the other 25 selective. Where all the functionals agreed it was right for 19 of 38. On 24 further cases it got 11, as does that same guess. This tests the slabs, the energies and that rule together, and says nothing of any one energy's accuracy. The simpler comparisons of rates that are given here weren't tested themselves, and neither they nor the methods' agreement should be read as a forecast of whether or where a film grows. Each surface is one small, ideal patch, which is taken to stay as it is. A rate is that of the most reactive site that was found, however scarce, so a face with few such sites can seem as reactive as one with many. Steps, grain boundaries, dirt, later reactions, the precursor's decomposition in the gas and the growth of nuclei are left out, so a ratio of first steps' rates isn't a film's selectivity. This method's transition states missed our check against measurements: r²SCAN+rVV10 put 18 of 19, mostly of small molecules on silicon and metals, lower against the gas than experiments do, and was off by 0.38 eV on average (76% of their mean size, or 3.7 decades in a rate at 250 °C), and rev-vdW-DF2 by 0.30 eV (59%). A second check judged r²SCAN+rVV10's mean errors by pass marks that we fixed beforehand. Its measurements are mostly of small molecules, and its desorptions mostly of weakly bound ones, near 200 K. The 55 free-energy barriers to desorption from metals were 22% off, mostly too high, which passes, but is no better than guessing one value for all (rev-vdW-DF2 was 30% off, mostly too low, and misses). Without Au and Ag r²SCAN+rVV10's error is 32%, which would miss. The 31 on bare oxides and graphite were 18% off, which passes (rev-vdW-DF2 was 29% off, and misses). The 20 prefactors of desorption were 1.5 decades off, mostly too high, which only just passes, but is no better than guessing one value for all. The 16 free-energy barriers to a first reaction on metals were 26% off, mostly too low, which misses (rev-vdW-DF2 was 26% off, mostly too low, and misses). The 14 free-energy barriers to a layer's decomposition on metals were 51% off, mostly too high, which misses, and is no better than guessing one value for all (rev-vdW-DF2 was 50% off, and misses). The worst was four times too high, in a perfect layer that left its fragments no free site, and 3 more layers gave no value. The 10 chances that a precursor reacts at a collision were 4.2 decades off, too high in 8, which misses, and is no better than guessing one value for all (rev-vdW-DF2 was 4.0 decades off, too high in 8, and misses). About half of those references are our estimates from the dose that saturates a face, whereas the calculation is for its best site. The 12 chances that H₂ or CH₄ reacts at a collision with a metal were 1.6 decades off, too high in 12, which passes (rev-vdW-DF2 was 1.0 decades off, too high in 10, and passes). The 43 full layers' densities were 27% off, which misses. On metals the outcome was right for 42 of 43 molecules that react on heating, and 18 of 27 that leave whole, which misses. Another 5 of its slowest cases hadn't ended. No rate was checked for a precursor of Mo, Ru or Hf, on a native oxide, or for any precursor on a layer. The SiOCH slab may not be in its lowest form. ", "definitions": "Energies are electronic ones, in eV, with no zero-point term. A binding energy, a top and a reaction energy count from the surface and the molecule apart, and are negative where they lie lower. A reaction's top is its highest saddle, or what stands in for one, and its products may lie higher still. Its barrier is that top above the whole molecule's bound state, as it's given. No barrier was searched between that state and the gas or a path's start, so the desorption barrier is taken as the binding's size. A reaction's values are those of the site where its path was followed, and its product may lie lower at another. A table of the fastest reaction's rates takes each method's own fastest at each temperature. But on a layer each reaction's way in from the gas was followed too, and gives the top where it's the harder step. A layer's loss counts from the intact layer, with any co-reactant apart. It's that of one of the better-held molecules, so a weaker one may go sooner, and the last ones later. A method that has no value for it is given r²SCAN+rVV10's in the fates. Those and the uptakes are a freshly dosed layer's, before any co-reactant. A star marks what is bound to the surface, and ·H a molecule or ligand that has taken up a hydrogen.", "rates": {"about": "Rates are by transition-state theory, from each named method's energies on r²SCAN+rVV10's structures, with a value for each temperature. The spread is the range of the methods' logarithms. rev-vdW-DF2 and optB88-vdW are close kin, so their agreement shows little. Gases are ideal, with their translation, rigid rotation, symmetry number and spin. Calculated vibrations are r²SCAN+rVV10's harmonic ones, of the whole molecule and of the surface's light atoms that it engages. A small imaginary one counts as real, and any under 50 cm⁻¹ is raised to that. Estimated vibrations come from a rule of ours, which turns a gas's rigid motions into soft vibrations and is fitted to calculated ones, so their prefactors are only typical ones. On 919 calculated states, most of them outside that fit, it misses the free energy's thermal part by 12% on average (about 13-fold in a rate at 280 °C), and by far more with bulky ligands, so it's shifted to match a like calculated state where there is one. For a bulky precursor that is bonded or reacting on an insulator's layer, that shift instead comes from fits of ours to how tightly its structure is held, made on about 4,000 calculated states. With each face left out in turn, they miss those states' thermal part by 5% on average (about threefold in a rate at 250 °C). They're less sure in the most crowded states, and at a top that is no saddle. On a conductor's layer the same fits are used, and are less sure, since they were made on insulators. They're corrected there by half of their mean miss on the clean face, for that precursor or else for others. Every site is taken to cover 0.2 nm², to match the calculated one, to ignore its neighbours and to trap each molecule that strikes it while it's empty. Desorption follows from that by detailed balance. “At once” marks a constant over kT/h, about 10¹³ s⁻¹, where this theory fails and no spread is given. A reaction's rate is how fast an unreacted site is converted for good, if that were its only reaction. A product can fall back until its by-product leaves, or until a further step uses it up, which is assumed to take a second. Only the time that a site spends unreacted is counted, so a rate can exceed that step's. A layer's group that leaves as a molecule counts as lost only once it's in the gas. An H atom that splits off an arriving molecule on a metal is assumed not to return. The rate includes the wait for a molecule, so it can't exceed the collisions, and methods that all reach that limit may still differ on the barrier. Tunnelling, other conformers and a weakly bound molecule's free gliding are left out, so the spread isn't the whole error. These are single steps on an ideal face, and not rates of growth.", "celsius": [150, 250, 350], "pressures_Pa": {"precursor": 10, "inhibitor": 100, "co-reactant": 100}}, "surfaces": {"W(110)": {"is": "bare W(110)", "work_function_eV": {"r²SCAN+rVV10": 4.99}}, "SiOCH": {"is": "methylated amorphous SiO₂ (a model of SiOCH), with 2.8 Si–CH₃ and 1.4 OH per nm²", "note": "This is one patch of 1.5 nm² of one glass, whose sites differ from each other and from other patches'. It has strained small rings, and hollows about 5 Å deep. Its methyls are all on top, where a real low-k film also has them inside, and often pores.", "slab's_band_edges_from_the_vacuum_eV": {"r²SCAN+rVV10": {"highest_filled": -7.73, "lowest_empty": -1.43}, "HSE06-D3(BJ)": {"highest_filled": -8.57, "lowest_empty": -1.24}}}}, "precursor_on_the_clean_surfaces": {"W(110)": {"cell": "1.13 nm², 64 atoms before the gas, 3×3 k-points and 510 eV", "doubts": ["Some of these results are doubtful; see the notes after them."], "whole_molecule": {"held_by": "4 bonds between its Ru and the face's W and 10 bonds between its C and the face's W", "shortest_distances_Å": {"its Ru to the face's W": 2.47, "its C to the face's W": 2.15}, "its_most_stretched_bond": "Ru–C, by 53%", "bader_charge_of_the_bound_molecule_e": -2.19, "binding_energy_eV": {"r²SCAN+rVV10": -4.36, "rev-vdW-DF2": -3.82, "optB88-vdW": -3.54, "spread": "0.82 eV (19%)"}, "vibrations": "calculated"}, "fastest_reaction_by_r²SCAN+rVV10_at_250_C": {"equation": "Ru(EtCp)₂ → C₁₄H₁₇Ru* + H*, by C–H scission", "doubts": ["Some of these results are doubtful; see the notes after them."], "sort": "scission of one of its C–H bonds", "lengths_at_its_top_Å": {"C–H, parting": 1.49}, "bader_charge_of_the_gas's_atoms_at_its_end_e": -2.66, "vibrations": "calculated", "log10_prefactor_per_second_at_250_C": 13.3, "notes_on_the_results": {"doubts": ["On its path the molecule comes near its periodic image, so the values include that contact."]}}, "log10_rate_of_the_fastest_reaction_per_site_per_second": {"r²SCAN+rVV10": [4.2, 4.1, 4.1], "rev-vdW-DF2": [4.2, 4.1, 4.1], "optB88-vdW": [4.2, 4.1, 4.1], "spread": [0.0, 0.0, 0.0]}, "other_reactions": [{"equation": "Ru(EtCp)₂ → Ru(EtCp)* + EtCp*", "doubts": ["Some of these results are doubtful; see the notes after them."], "notes_on_the_results": {"doubts": ["At 250 °C its product mostly falls back.", "One of its bonds parts where no saddle was located, so its saddle is that of another stage.", "On its path the molecule comes near its periodic image, so the values include that contact."]}}], "notes_on_the_results": {"doubts": ["The bound molecule comes within 2.7 Å of its periodic image, so its energy includes that contact.", "The bound molecule has a bond far longer than in the gas (Ru–C, by 53%), so it's only loosely called whole. Its binding, and the barriers that count from it, are those of a molecule that has already opened or partly come apart."]}}, "SiOCH": {"cell": "1.45 nm², 109 atoms before the gas, 1×1 k-points and 540 eV", "whole_molecule": {"held_by": "no bond or hydrogen bond, going by distances", "shortest_distances_Å": {"its C to the face's H": 2.1}, "bader_charge_of_the_bound_molecule_e": 0.03, "binding_energy_eV": {"r²SCAN+rVV10": -0.84, "rev-vdW-DF2": -0.77, "optB88-vdW": -1.1, "HSE06-D3(BJ)": -0.97, "ωB97M-V": -0.9, "spread": "0.33 eV (39%)"}, "vibrations": "calculated", "desorption": {"log10_prefactor_per_second_at_250_C": 17.3, "log10_rate_constant_per_second": {"r²SCAN+rVV10": [8.6, 10.3, 11.4], "rev-vdW-DF2": [9.3, 10.9, 11.9], "optB88-vdW": [5.5, 7.8, 9.3], "HSE06-D3(BJ)": [7.0, 9.0, 10.3], "ωB97M-V": [7.8, 9.6, 10.8], "spread": [3.8, 3.1, 2.6]}}}, "fastest_reaction_by_r²SCAN+rVV10_at_250_C": {"equation": "O–H* + Ru(EtCp)₂ → O–Ru(EtCp)* + EtCpH", "doubts": ["Some of these results are doubtful; see the notes after them."], "sort": "exchange of its EtCp with the face's O–H", "lengths_at_its_top_Å": {"O–H, parting": 1.24, "H–C, forming": 1.35, "Ru–O, forming": 2.17}, "reaction_energy_with_the_by_product_in_the_gas_eV": {"r²SCAN+rVV10": 1.98, "rev-vdW-DF2": 1.89, "optB88-vdW": 1.57, "HSE06-D3(BJ)": 1.96, "ωB97M-V": 2.02, "spread": "0.45 eV (23%)"}, "desorption_barrier_of_the_by_product_eV": {"r²SCAN+rVV10": 1.73, "rev-vdW-DF2": 1.62, "optB88-vdW": 1.71, "HSE06-D3(BJ)": 1.57, "ωB97M-V": 1.57, "spread": "0.16 eV (9%)"}, "vibrations": "calculated", "log10_prefactor_per_second_at_250_C": 12.2, "notes_on_the_results": {"doubts": ["A stretch of its way has no located saddle, and a higher one may lie there."]}}, "log10_rate_of_the_fastest_reaction_per_site_per_second": {"r²SCAN+rVV10": [-18.6, -14.5, -11.5], "rev-vdW-DF2": [-17.8, -13.6, -10.9], "optB88-vdW": [-13.9, -10.6, -8.3], "HSE06-D3(BJ)": [-18.7, -14.3, -11.4], "ωB97M-V": [-19.5, -15.1, -12.5], "spread": [5.6, 4.5, 4.2]}}}, "inhibitor_on_the_clean_surfaces": {"W(110)": {"cell": "1.13 nm², 64 atoms before the gas, 3×3 k-points and 540 eV", "whole_molecule": {"held_by": "2 bonds between its O and the face's W and 6 bonds between its C and the face's W", "shortest_distances_Å": {"its O to the face's W": 2.01, "its C to the face's W": 2.2}, "its_most_stretched_bond": "C–O, by 11%", "bader_charge_of_the_bound_molecule_e": -1.36, "binding_energy_eV": {"r²SCAN+rVV10": -3.12, "rev-vdW-DF2": -2.61, "optB88-vdW": -2.42, "spread": "0.70 eV (22%)"}, "vibrations": "calculated", "desorption": {"log10_prefactor_per_second_at_250_C": 20.7, "log10_rate_constant_per_second": {"r²SCAN+rVV10": [-16.9, -9.7, -4.8], "rev-vdW-DF2": [-10.7, -4.7, -0.6], "optB88-vdW": [-8.5, -2.9, 0.9], "spread": [8.4, 6.8, 5.7]}}}, "fastest_reaction_by_r²SCAN+rVV10_at_250_C": {"equation": "Hacac → C₅H₇O₂* + H*, by C–H scission", "doubts": ["Some of these results are doubtful; see the notes after them."], "sort": "scission of one of its C–H bonds", "lengths_at_its_top_Å": {"C–H, parting": 1.46}, "bader_charge_of_the_gas's_atoms_at_its_end_e": -1.91, "barrier_eV": {"r²SCAN+rVV10": 0.19, "rev-vdW-DF2": 0.18, "optB88-vdW": 0.21, "spread": "0.03 eV (16%)"}, "reaction_energy_eV": {"r²SCAN+rVV10": -3.79, "rev-vdW-DF2": -3.2, "optB88-vdW": -3.02, "spread": "0.77 eV (20%)"}, "vibrations": "calculated", "log10_prefactor_per_second_at_250_C": 13.2, "notes_on_the_results": {"doubts": ["Its reaction energy is that of a lower form of the product, to which no way was calculated."]}}, "log10_rate_of_the_fastest_reaction_per_site_per_second": {"r²SCAN+rVV10": [5.4, 5.4, 5.3], "rev-vdW-DF2": [5.4, 5.4, 5.3], "optB88-vdW": [5.4, 5.4, 5.3], "spread": [0.0, 0.0, 0.0]}, "other_reactions": [{"equation": "Hacac → acac* + H*, by O–H scission", "r²SCAN+rVV10": {"reaction_energy_eV": -4.42}}]}, "SiOCH": {"cell": "1.45 nm², 109 atoms before the gas, 1×1 k-points and 540 eV", "whole_molecule": {"held_by": "1 hydrogen bond between its O and the face's H", "shortest_distances_Å": {"its O to the face's H": 1.67}, "bader_charge_of_the_bound_molecule_e": 0.04, "binding_energy_eV": {"r²SCAN+rVV10": -0.84, "rev-vdW-DF2": -0.79, "optB88-vdW": -1.01, "HSE06-D3(BJ)": -0.89, "ωB97M-V": -0.87, "spread": "0.22 eV (26%)"}, "vibrations": "calculated", "desorption": {"log10_prefactor_per_second_at_250_C": 17.5, "log10_rate_constant_per_second": {"r²SCAN+rVV10": [8.8, 10.5, 11.6], "rev-vdW-DF2": [9.4, 11.0, 12.0], "optB88-vdW": [6.8, 8.9, 10.3], "HSE06-D3(BJ)": [8.2, 10.0, 11.2], "ωB97M-V": [8.5, 10.2, 11.4], "spread": [2.6, 2.1, 1.7]}}}, "fastest_reaction_by_r²SCAN+rVV10_at_250_C": {"equation": "OH* + Hacac → acac* + H₂O", "doubts": ["Its top is the highest structure on the lowest way through all that DFT's search calculated, and may be no true saddle.", "Some of these results are doubtful; see the notes after them."], "sort": "condensation of its O–H with the face's O–H group", "lengths_at_its_top_Å": {"O–H, parting": 2.33, "Si–O, parting": 2.37, "H–O, forming": 0.98, "Si–O, forming": 1.65}, "barrier_eV": {"r²SCAN+rVV10": 1.14, "rev-vdW-DF2": 1.24, "optB88-vdW": 1.19, "HSE06-D3(BJ)": 1.22, "ωB97M-V": 1.07, "spread": "0.17 eV (15%)"}, "reaction_energy_with_the_by_product_in_the_gas_eV": {"r²SCAN+rVV10": 0.31, "rev-vdW-DF2": 0.36, "optB88-vdW": 0.1, "HSE06-D3(BJ)": 0.22, "ωB97M-V": 0.09, "spread": "0.27 eV (87%)"}, "the_same_with_the_product_settled_to_a_lower_form_which_the_rates_do_not_use_eV": {"r²SCAN+rVV10": 0.0, "rev-vdW-DF2": 0.05, "optB88-vdW": -0.13, "HSE06-D3(BJ)": -0.03, "ωB97M-V": -0.12, "spread": "0.18 eV"}, "desorption_barrier_of_the_by_product_eV": {"r²SCAN+rVV10": 0.28, "rev-vdW-DF2": 0.21, "optB88-vdW": 0.26, "HSE06-D3(BJ)": 0.23, "ωB97M-V": 0.26, "spread": "0.07 eV (25%)"}, "vibrations": "calculated", "log10_prefactor_per_second_at_250_C": 11.7, "notes_on_the_results": {"doubts": ["An approximate top stands in for its transition state, so its rate is rough."]}}, "log10_rate_of_the_fastest_reaction_per_site_per_second": {"r²SCAN+rVV10": [-5.6, -4.7, -4.0], "rev-vdW-DF2": [-7.5, -6.2, -5.3], "optB88-vdW": [-4.3, -3.6, -3.1], "HSE06-D3(BJ)": [-6.1, -5.0, -4.3], "ωB97M-V": [-4.4, -3.7, -3.2], "spread": [3.2, 2.6, 2.2]}, "other_reactions": [{"equation": "Hacac → acac* + H*, by O–H scission, opening one of the face's Si–O bonds", "r²SCAN+rVV10": {"reaction_energy_eV": -1.02}, "notes_on_the_results": {"doubts": ["A path with a saddle 0.10 eV lower was passed over, for its poorer product or its other stages."]}}]}}, "inhibitor_layers": {"W(110)": {"form": "a layer of C₅H₇O₂ from Hacac, held by C–W and O–W bonds (Hacac → C₅H₇O₂* + ½ H₂)", "molecules_in_the_cell": 4, "molecules_per_nm2": 2.7, "height_Å": 4.1, "bonds_to_the_face": {"C–W": {"for_each_molecule": 4.0, "mean_Å": 2.34}, "O–W": {"for_each_molecule": 4.5, "mean_Å": 2.16}}, "share_of_the_face_hidden_from_above": 0.91, "widest_opening_from_above_Å": 1.3, "widest_opening_with_one_missing_Å": 5.1, "energy_of_adding_the_first_eV": {"r²SCAN+rVV10": -3.42, "rev-vdW-DF2": -3.03, "optB88-vdW": -3.04, "spread": "0.39 eV (11%)"}, "loss_by_H₂": {"equation": "C₅H₇O₂* + H₂ → Hacac + H*", "doubts": ["Some of these results are doubtful; see the notes after them."], "top_eV": {"r²SCAN+rVV10": 0.43, "rev-vdW-DF2": 0.52, "optB88-vdW": 0.63, "spread": "0.20 eV (47%)"}, "note": "In r²SCAN+rVV10 its top is crossed far faster than this, and the rate is set by the escape of what leaves.", "reaction_energy_with_the_by_product_adsorbed_eV": {"r²SCAN+rVV10": -0.29, "rev-vdW-DF2": -0.16, "optB88-vdW": -0.09, "spread": "0.20 eV (69%)"}, "reaction_energy_with_the_by_product_in_the_gas_eV": {"r²SCAN+rVV10": 2.28, "rev-vdW-DF2": 2.05, "optB88-vdW": 2.12, "spread": "0.23 eV (10%)"}, "vibrations": "calculated", "log10_rate_per_molecule_per_second": {"r²SCAN+rVV10": [-22.6, -14.3, -8.9], "rev-vdW-DF2": [-17.8, -10.5, -6.6], "optB88-vdW": [-17.8, -10.8, -7.1], "spread": [4.8, 3.8, 2.3]}, "notes_on_the_results": {"doubts": ["Its path passes through a minimum at -1.24 eV in r²SCAN+rVV10, and its rate includes the wait there, with another state's vibrations standing in for that minimum's.", "The layer is crowded, in that its weakest molecule gains 0.5 eV less than a lone one in r²SCAN+rVV10. Any one molecule's loss can relieve that, so a fast loss may only thin the layer."]}}}, "SiOCH": {"form": "a layer of C₅H₇O₂ from Hacac, held by O–Si bonds, in place of some of the face's OH (Hacac + OH* → C₅H₇O₂* + H₂O)", "doubts": ["Some of these results are doubtful; see the notes after them."], "molecules_in_the_cell": 1, "molecules_per_nm2": 0.7, "height_Å": 2.1, "bonds_to_the_face": {"O–Si": {"for_each_molecule": 2.0, "mean_Å": 1.8}}, "share_of_the_face_hidden_from_above": 0.25, "widest_opening_from_above_Å": 8.6, "face's_protons_left_in_the_cell": {"O–H": 1}, "energy_of_adding_the_first_eV": {"r²SCAN+rVV10": 0.0, "rev-vdW-DF2": 0.04, "optB88-vdW": -0.14, "HSE06-D3(BJ)": -0.03, "ωB97M-V": -0.12, "spread": "0.18 eV"}, "notes_on_the_results": {"doubts": ["By r²SCAN+rVV10 this form wouldn't be taken up in 100 s at 100 Pa and then stay for a second, between 100 and 300 °C, so the layer may not form.", "The layer that we call full hides 25% of the face, not counting the face's own groups, and has an opening 8.6 Å wide. Molecules in another form might fill that."]}}}, "precursor_on_a_full_layer": {"W(110)": {"cell": "1.48 nm², with 140 atoms in the slab and its layer, 2×2 k-points and a cutoff of 540 eV", "whole_molecule": {"held_by": "no bond or hydrogen bond, going by distances", "shortest_distances_Å": {"its H to an inhibitor's H": 2.04}, "height_of_its_Ru_above_the_undisturbed_layer's_highest_heavy_atom_Å": 3.1, "bader_charge_of_the_bound_molecule_e": 0.01, "binding_energy_eV": {"r²SCAN+rVV10": -0.79, "rev-vdW-DF2": -0.67, "optB88-vdW": -0.96, "spread": "0.29 eV (37%)"}, "vibrations": "estimated", "desorption": {"log10_prefactor_per_second_at_250_C": 18.2, "log10_rate_constant_per_second": {"r²SCAN+rVV10": [10.1, 11.7, 12.7], "rev-vdW-DF2": [11.6, 12.9, "at once"], "optB88-vdW": [8.1, 10.1, 11.4], "spread": [3.5, 2.8, null]}}}, "fastest_reaction_by_r²SCAN+rVV10_at_250_C": {"equation": "Ru(EtCp)₂ → C₁₄H₁₇Ru* + H*, by C–H scission", "doubts": ["Some of these results are doubtful; see the notes after them."], "sort": "scission of one of its C–H bonds", "lengths_at_its_top_Å": {"C–H, parting": 1.59}, "barrier_eV": {"r²SCAN+rVV10": 2.03, "rev-vdW-DF2": 2.04, "optB88-vdW": 2.17, "spread": "0.14 eV (7%)"}, "reaction_energy_eV": {"r²SCAN+rVV10": 0.58, "rev-vdW-DF2": 0.88, "optB88-vdW": 0.79, "spread": "0.30 eV (52%)"}, "vibrations": "estimated", "log10_prefactor_per_second_at_250_C": 12.7, "notes_on_the_results": {"doubts": ["By r²SCAN+rVV10 at 250 °C its H could return within a second, so its rate holds only if that H is carried off.", "Its saddle wasn't followed down to the reactants and the products."]}}, "log10_rate_of_the_fastest_reaction_per_site_per_second": {"r²SCAN+rVV10": [-14.3, -11.9, -10.2], "rev-vdW-DF2": [-15.9, -13.2, -11.3], "optB88-vdW": [-14.0, -11.6, -10.0], "spread": [1.9, 1.6, 1.3]}}, "SiOCH": "It wasn't calculated, since this layer isn't shown to stay at any of these temperatures, by any of the methods."}, "precursor_on_a_layer_with_one_molecule_missing": {"W(110)": {"cell": "1.48 nm², with 126 atoms in the slab and its layer, 2×2 k-points and a cutoff of 540 eV", "not_searched": ["No further reaction was searched, since in the learned potential the precursor reacts freely with the face itself."], "whole_molecule": {"held_by": "bonding of its Ru to the face's W and bonding of its C to the face's W", "shortest_distances_Å": {"its C to the face's W": 2.27, "its Ru to the face's W": 2.39}, "height_of_its_Ru_above_the_undisturbed_layer's_highest_heavy_atom_Å": -1.3, "bader_charge_of_the_bound_molecule_e": -1.42, "binding_energy_eV": {"r²SCAN+rVV10": -1.58, "rev-vdW-DF2": -1.23, "optB88-vdW": -1.36, "spread": "0.35 eV (22%)"}, "vibrations": "estimated", "desorption": {"log10_prefactor_per_second_at_250_C": 18.0, "log10_rate_constant_per_second": {"r²SCAN+rVV10": [-1.3, 2.4, 4.9], "rev-vdW-DF2": [3.0, 5.9, 7.8], "optB88-vdW": [1.4, 4.6, 6.8], "spread": [4.3, 3.5, 2.9]}}}, "fastest_reaction_by_r²SCAN+rVV10_at_250_C": {"equation": "Ru(EtCp)₂ → C₁₄H₁₇Ru* + H*, by C–H scission", "sort": "scission of one of its C–H bonds", "lengths_at_its_top_Å": {"C–H, parting": 1.66}, "barrier_eV": {"r²SCAN+rVV10": 0.55, "rev-vdW-DF2": 0.53, "optB88-vdW": 0.6, "spread": "0.07 eV (13%)"}, "top_eV": {"r²SCAN+rVV10": -1.03, "rev-vdW-DF2": -0.7, "optB88-vdW": -0.75, "spread": "0.33 eV (32%)"}, "reaction_energy_eV": {"r²SCAN+rVV10": -1.98, "rev-vdW-DF2": -1.56, "optB88-vdW": -1.61, "spread": "0.42 eV (21%)"}, "vibrations": "estimated", "log10_prefactor_per_second_at_250_C": 12.5}, "log10_rate_of_the_fastest_reaction_per_site_per_second": {"r²SCAN+rVV10": [4.2, 4.1, 4.1], "rev-vdW-DF2": [4.2, 4.1, 4.1], "optB88-vdW": [4.2, 4.1, 4.1], "spread": [0.0, 0.0, 0.0]}}, "SiOCH": "It wasn't calculated, since this layer isn't shown to stay at any of these temperatures, by any of the methods."}, "comparison": {"about": "These are calculated steps on ideal slabs, and no forecast of whether or where a film grows, even where the methods agree. A rule that we built on such steps called 22 of 50 published cases of selective deposition rightly (44%), where always saying “no selectivity” gets 25. What follows comes from the same states as the rates above. The precursor's uptake is how often an empty site gains it for at least a second. Where the bound molecule stays that long, every collision is assumed to count, less any that a calculated saddle before that state turns back. Otherwise it's the collisions times the chance of its likeliest reaction that leaves its central atom there. It has a range where a product can fall back or carry that atom off, or where the whole molecule, if it ignored its neighbours, would fill most sites but leaves within a second, as the further step that uses that state up takes a second or no time. Where r²SCAN+rVV10 has a by-product leave within that second, its calculated exit is the further step, and gives no range. By our own criterion the inhibitor stays where a lone molecule takes the layer's form within 100 s at 100 Pa, and then can't return to the gas within a second. A form that loses an H to a metal, or an acidic one to a bare metallic nitride's N or a metal's adsorbed O (whose hop to the metal is assumed), stays instead unless it's over 0.2 eV uphill in free energy, with that H adsorbed or gone as H₂ at 0.1 Pa, and always where we lack the H's energy. The layer is then taken to be complete, unless heat removes one of its molecules, or takes one over the top of a scission on a metal (other than a β hydrogen's), within a second, which may only thin it, and the precursor then has no rate. Nor has it where a form that wouldn't last crosses such a top, or loses one of two fragments other than H, sooner than it returns to the gas. Otherwise, where no form stays the surface is taken to be clean, though a few molecules may still break there, and where only another form does, whose layer wasn't calculated, the precursor has no rate. A layer is full by our own cut-off on what a further molecule gains, and a missing molecule's site is as it was before the inhibitor came. Further bonds, cross-links and reactions of a molecule's leftover ligands are left out, and only a few sorts of loss were searched. A form that has given off a by-product is assumed not to return, though on a hydroxylated oxide it might, by taking a neighbouring OH's proton.", "the_inhibitor's_fate": {"W(110)": {"note": "These leave out its decomposition, which has no calculated rate.", "r²SCAN+rVV10": ["stays unless it decomposes", "stays unless it decomposes", "stays unless it decomposes"], "rev-vdW-DF2": ["stays unless it decomposes", "stays unless it decomposes", "stays unless it decomposes"], "optB88-vdW": ["stays unless it decomposes", "stays unless it decomposes", "stays unless it decomposes"]}, "SiOCH": {"r²SCAN+rVV10": ["reacts too slowly to stay", "reacts too slowly to stay", "reacts too slowly to stay"], "rev-vdW-DF2": ["reacts too slowly to stay", "reacts too slowly to stay", "reacts too slowly to stay"], "optB88-vdW": ["reacts too slowly to stay", "reacts too slowly to stay", "reacts too slowly to stay"], "HSE06-D3(BJ)": ["reacts too slowly to stay", "reacts too slowly to stay", "reacts too slowly to stay"], "ωB97M-V": ["reacts too slowly to stay", "reacts too slowly to stay", "reacts too slowly to stay"]}}, "log10_of_the_precursor's_uptake_on_W(110)_over_that_on_SiOCH": {"without the inhibitor": {"r²SCAN+rVV10": ["18.8 to 22.8", 18.6, 15.6], "rev-vdW-DF2": ["19.1 to 22.0", 17.8, 15.0], "optB88-vdW": ["14.4 to 18.1", 14.7, 12.4], "spread": [4.7, 3.9, 3.2]}}, "at_250_C": {"the inhibitor": "By r²SCAN+rVV10, on W(110) the inhibitor stays unless it decomposes, and on SiOCH it reacts too slowly to stay. On W(110) the layer's form comes from scission of its O–H bond, but a lone molecule mostly reacts by scission of one of its C–H bonds, from which no way to that form was calculated. On W(110) no rate is given for the layer's loss by heat. On SiOCH the inhibitor would react in about 10^4.7 s, so a longer dose or a slightly lower barrier would leave some of it. On SiOCH the inhibitor's own barrier is rough, as its top is no saddle.", "without the inhibitor": "By r²SCAN+rVV10, on W(110) the precursor binds by 4.4 eV and stays, and is assumed to be taken up at every collision, which is an upper limit, as any barrier on its way in is left out. On W(110) its bound state already has a bond far longer than in the gas, and so is partly reacted. On SiOCH the precursor is taken up by reacting (O–H* + Ru(EtCp)₂ → O–Ru(EtCp)* + EtCpH), at under 10^-10 s⁻¹. On SiOCH part of that reaction's way has no calculated top, so the rate may be too high. Its calculated uptake is at least tenfold faster on W(110) by all 3 methods."}}, "run_times": {"about": "Measured hours of all the calculations that this pair draws on, most of which other records share. A card is a GPU.", "programs": ["dft", "dft", "PET-MAD-S 1.6.0", "simple-dftd3 1.7"], "r²SCAN+rVV10": {"core_hours": 993.25, "card_hours": 0.27}, "rev-vdW-DF2": {"core_hours": 123.78}, "optB88-vdW": {"core_hours": 118.25}, "HSE06-D3(BJ)": {"core_hours": 3.81, "card_hours": 0.08}, "ωB97M-V": {"core_hours": 13.32, "card_hours": 0.19}, "searches, and other runs": {"core_hours": 423.81, "card_hours": 0.21}}}